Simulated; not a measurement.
{"formula": "YZn3As3", "space_group": "P6_3/mmc", "property": "elastic stiffness", "method": {"name": "r²SCAN, from the stresses under small strains with the atoms relaxed, at 0 K", "program": "dft", "known_error": "In our tests of r²SCAN on semiconductors and insulators without moments, the bulk modulus was typically 6% from the measured one (167 crystals), and the shear modulus 4%, mostly too high (57)."}, "caution": "Some of these results are doubtful; see the notes after them.", "values": {"bulk_modulus_GPa": null, "shear_modulus_GPa": null, "young_modulus_GPa": null, "poisson_ratio": null, "elastically_stable": null, "elastic_constants_GPa": null, "density_g_per_cm3": 5.67}, "structure": {"cell": {"a": 4.11, "c": 20.412}, "sites": [["Y", "2a", 0, 0, 0], ["Zn", "2c", "1/3", "2/3", 0.25], ["Zn", "4f", "1/3", "2/3", 0.6283], ["As", "2d", "1/3", "2/3", 0.75], ["As", "4f", "1/3", "2/3", 0.0841]], "relaxed_in": "r²SCAN", "starting_structure": "a calculated one, made by putting other elements into a structure from the Materials Project or the Crystallography Open Database and relaxing it with the learned potential PET-OMat"}, "ground_state": {"method": "r²SCAN", "program": "dft", "energy_above_hull_meV_per_atom": 0, "magnetic_order": "none"}, "notes_on_the_results": {"notes": ["A strain of about 1% moves atoms by up to 0.37 Å, too far for the stresses to be taken as linear in it, so there are no reliable elastic constants. The crystal is very soft along that motion, or unstable. Atoms of the site As1, counting that element's sites in the structure's order, move furthest, one of them roughly along [1−10], under the strain ε₁ = −0.3%, ε₂ = −0.8%, ε₄ = −0.8%, ε₅ = +1.3%, ε₆ = −0.9% (x along a and y in the plane of a and b).", "A linear fit to the stresses all the same gives, in GPa, C₁₁ = 136, C₁₂ = 71.9, C₁₃ = 29.2, C₃₃ = 128, C₄₄ = 32.9 (atoms relaxed under strains of about 1%, x along a and y in the plane of a and b). Hill's mean of those gives a bulk modulus of 72.7 GPa and a shear modulus of 36.6 GPa. These numbers may be far off, and don't count as results.", "The remaining notes are on the crystal's structure and ground state.", "Only estimates put some other structures of this formula higher, so one may still be lower. They rest partly on a stored DFT result in the DFT code's r²SCAN+rVV10, shifted by a fit to the scale of the DFT code's r²SCAN, and partly on a structure that a learned potential relaxed, and DFT didn't.", "In r²SCAN, a gap as narrow as this crystal's is often half the real one, or less."]}, "run_times": {"this_property": ["r²SCAN relaxation in a fixed cell for the elastic constants, 4 runs (14 atoms, 1,156 k-points): from 78 s (3 steps) to 12 min (14 steps) on 16 vCPUs (AMD EPYC), summing to 24 min."]}}